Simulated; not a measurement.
{"formula": "Ba3InSe4Br", "space_group": "I4/mcm", "property": "point defect", "of": {"defect": "K on Ba's site", "site": ["Ba", "8h", 0.1506, 0.6506, 0]}, "method": {"name": "HSE06 supercell at one k-point, with the atoms held where r²SCAN+rVV10 left them after a search in PBEsol, and corrected for its size", "program": "VASP 6.6.1, with our DFT code for the band gap and the permittivities, and pydefect 0.10.1 for the correction", "known_error": "Only two deep acceptors' levels were checked, which were 0.06 and 0.13 eV deeper than measured; it binds localised holes less deeply than our study in r²SCAN, by up to 2 eV in the widest gaps."}, "notes": ["Charges from +3 to −1 were calculated, in a supercell of 54 atoms whose images lie 9.7 Å apart. There, at one mean-value k-point, away from Γ, VASP relaxed 16 defect structures with PBEsol, and then, with r²SCAN+rVV10, the best at each charge that the defect held. A relaxation stops, often at its first step in the second functional, once it is predicted to gain under 4 meV more in the first or 8 meV in the second, and that gain is counted. One that runs out of steps may have up to 50 meV left. The size correction (after Kumagai and Oba) uses a static permittivity of 16 to 20 by axis. Of two sites it is on the one that is lowest at a charge of −1, by 0.09 eV in PBEsol. Its other charges were started only there, and on another site its levels may differ.", "This K has no valence electron left to give once the defect's charge is −1, so at +1 the further holes are on the host's atoms. Only the nearest neighbours are listed, so longer bonds may be left out.", "The remaining notes are on the crystal's structure and ground state.", "The gap in r²SCAN+rVV10 is typically 20 to 30% too narrow, by our tests."], "caution": "Some of these results are doubtful; see the notes after them.", "values": {"host_band_gap_eV": 3.15, "stable_charges": [1, -1], "transition_levels": [{"charges": "+1/-1", "above_valence_band_eV": 0.72, "below_conduction_band_eV": 2.43}]}, "structure": {"cell": {"a": 8.663, "c": 14.992}, "sites": [["Ba", "4a", 0, 0, 0.25], ["Ba", "8h", 0.1506, 0.6506, 0], ["In", "4b", 0, 0.5, 0.25], ["Se", "16l", 0.1614, 0.6614, 0.3578], ["Br", "4c", 0, 0, 0]], "relaxed_in": "r²SCAN+rVV10", "starting_structure": "a calculated one from the Open Quantum Materials Database"}, "ground_state": {"method": "r²SCAN+rVV10", "program": "our DFT code", "energy_above_hull_meV_per_atom": 0, "magnetic_order": "none"}, "notes_on_the_results": {"notes": ["VASP then ran HSE06 on four of the defect's structures and on the perfect cell, with the atoms held. Those are the states that were stable in r²SCAN or might become so, and the hybrid hasn't tested any other charge. The valence-band top is the perfect cell's highest level, moved by r²SCAN's step from its k-point to the true top, and the gap of 3.1 eV is HSE06's by our DFT code.", "As the Fermi level rises through the gap, the defect's charge goes from +1 to −1. (+1/−1) lies 0.72 eV above the valence-band top and 2.43 eV below the conduction-band bottom. It takes more than one electron at once (negative U), and there the charge 0 lies 0.28 eV higher.", "Counting from the valence-band top, the study from r²SCAN+rVV10's energies, in the same gap, has (+1/0) at 0.51 eV; (0/−1) at 0.66 eV. That study's energy at a charge of 0 isn't plain r²SCAN's, whose self-interaction tends to spread a carrier. The trapped hole's energy is taken from its orbital, as calculated in the same structure without that carrier.", "At a charge of −1, it has 6 Se at 3.14 to 3.55 Å, 2 Br at 3.32 Å and 1 Ba at 3.56 Å, where Ba had 6 Se at 3.14 to 3.44 Å, 2 Br at 3.30 Å and 1 Ba at 3.69 Å. At a charge of +1, it has 5 Se at 3.07 to 3.54 Å, 2 Br at 3.24 to 3.31 Å and 1 Ba at 3.68 Å, where Ba had 6 Se at 3.14 to 3.44 Å, 2 Br at 3.30 Å and 1 Ba at 3.69 Å (of which 1 Se is now 4.16 Å away), and 2 Se atoms have moved 0.7 to 0.8 Å off their sites, and two Se have formed a bond of 2.38 Å.", "With self-interaction taken out, the study in r²SCAN traps a hole 0.66 eV from the valence-band top, at a charge of 0. Methods can differ by half an eV or more on such a carrier, even on one structure.", "HSE06 often makes so wide a gap too narrow, by a few tenths of an eV or, in the widest, by over 2 eV, so levels may lie further from one edge or both than is given, and one just inside the true gap may be missed."]}, "run_times": {"this_property": ["Our DFT code, r²SCAN single point, 2 runs (18 atoms): 13 s (16 k-points) and 21 s (75 k-points) on 4 vCPUs (AMD EPYC).", "Our DFT code, r²SCAN single point with band energies (18 atoms, 16 k-points, bands at 37 k-points): 15 s on 16 vCPUs (AMD EPYC).", "Our DFT code, r²SCAN single point with band energies, 2 runs (18 atoms, 16 k-points): 19 s (bands at 6 k-points) and 26 s (bands at 13 k-points) on 4 vCPUs (AMD EPYC).", "Our DFT code, HSE06 single point with band energies (18 atoms, 16 k-points, bands at 2 k-points): 2.0 min on 16 vCPUs (Intel Xeon).", "Our DFT code, r²SCAN single point with band energies (18 atoms, 32 k-points, bands at 4 k-points): 9 s on 4 vCPUs (AMD EPYC).", "Our DFT code, r²SCAN DFPT Γ-point phonons, permittivity and Born charges with their ground state (18 atoms, 32 k-points, further k-points of its own for the field's response): 92 s on 16 vCPUs (Intel Xeon).", "pydefect, finite-size charge corrections, 27 runs: 2 to 4 s each on 4 vCPUs, summing to 68 s.", "Its runs, timed or not, include those on the perfect crystal, and the semilocal search for the defect's structures."]}}